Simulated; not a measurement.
{"formula": "Fe2(OH)3Cl", "space_group": "C2/m", "property": "magnetic ground state among collinear orders", "method": {"name": "r²SCAN+U (U = 2.5 eV on Fe)", "program": "dft", "known_error": "On oxides and halides with a U in our tests, it told rightly whether a magnet has a net moment or is an antiferromagnet in 158 of 184, missed measured ordered moments by 0.3 μB on average, and gave an order to 10 of 11 that really have none. Its competing phases and elements may have used one too. Put on one zero, their energies agreed within 0.13 meV per atom in nine of ten, but about one magnetic run in fifty ended in another state."}, "notes": ["The moments are spins alone, and a site's is that within a sphere whose radius is about 0.4 of its atom's shortest bond.", "A label such as Fe1 counts that element's sites, in the structure's order.", "In our tests on oxides, the gap in r²SCAN with a U missed measured ones by 0.5 eV on average, and was about as often too wide as too narrow.", "With a U, an order of the d orbitals can distort a crystal far more than it really does."], "caution": "Some of these results are doubtful; see the notes after them.", "structure": {"cell": {"a": 10.452, "b": 7.084, "c": 6.349, "beta": 119.04}, "sites": [["Fe", "2a", 0, 0, 0], ["Fe", "2c", 0, 0, 0.5], ["Fe", "4e", 0.25, 0.25, 0], ["O", "4i", 0.2275, 0, 0.1694], ["O", "8j", 0.0328, 0.1988, 0.7652], ["H", "4i", 0.2683, 0, 0.3423], ["H", "8j", 0.0342, 0.3035, 0.2747], ["Cl", "4i", 0.2888, 0, 0.7265]], "relaxed_in": "r²SCAN+U (U = 2.5 eV on Fe)", "starting_structure": "a calculated one from the Materials Cloud three-dimensional crystals database, as copied in the data set Massive Atomic Diversity"}, "values": {"magnetic_order": "ferrimagnetic", "kind_of_order_is_decided_in_this_method": true, "net_moment_μB_per_formula_unit": 0.0, "site_moments_μB": {"Fe1": 3.47, "Fe3": -3.44, "Fe2": 3.46}, "list_of_orders": [{"order": "the ground state's order (spins opposed in all of the Fe1–Fe3 pairs at 3.16 Å, none of the Fe1–Fe2 pairs at 3.17 Å and none of the Fe3–Fe3 pairs at 3.54 Å)", "energy_meV_per_magnetic_atom": -5.4}, {"order": "spins opposed in half of the Fe1–Fe3 pairs at 3.16 Å, half of the Fe1–Fe2 pairs at 3.17 Å and none of the Fe3–Fe3 pairs at 3.54 Å", "energy_meV_per_magnetic_atom": -5.1}, {"order": "spins opposed in half of the Fe1–Fe3 pairs at 3.16 Å, none of the Fe1–Fe2 pairs at 3.17 Å and none of the Fe3–Fe3 pairs at 3.54 Å", "energy_meV_per_magnetic_atom": -3.5}, {"order": "parallel spins", "energy_meV_per_magnetic_atom": 0}]}, "ground_state": {"method": "r²SCAN+U", "program": "dft", "energy_above_hull_meV_per_atom": 0}, "notes_on_the_results": {"notes": ["By their coarse meshes of k-points, the list's energies can be several meV off.", "The crystal's relaxation began in space group R-3m with 18 atoms in the primitive cell, and didn't keep that symmetry.", "Its opposed Fe moments are equal, as in an antiferromagnet, and it counts as ferrimagnetic only because no symmetry relates their sites. Spins are opposed in all of the Fe1–Fe3 pairs at 3.16 Å and in none of the Fe1–Fe2 pairs at 3.17 Å.", "This is the lowest state found from 15 collinear starts. The list's distances and energies, per Fe, are from rougher runs with fewer k-points, on the structure relaxed from parallel spins. With the full k-points, and relaxed only where that promised a gain, this state lies 5.3 meV per Fe below parallel spins. Relaxing this order promised next to no gain, so its structure is the one to which the parallel start relaxed. The list leaves out further states, from −3.3 up.", "The electrons with a U may settle in several states, and this is the lowest that a search found in this cell. The orbitals with a U have less symmetry than the starting structure, and the atoms were free to follow. A run that starts from free atoms' orbitals, with high parallel spins, ends instead in a metal. That lies 49 meV per atom above the lowest state that a search of the orbitals finds, with both on a starting guess that a learned potential had relaxed and DFT hadn't."]}}